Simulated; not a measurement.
{"formula": "CsW(PO4)2", "space_group": "C2/m", "property": "effective masses", "method": {"name": "r²SCAN+U without spin–orbit coupling or phonons, as the bare bands' conductivity masses, averaged over each edge's carriers at 300 K", "program": "The DFT code and BoltzTraP2 26.3.1"}, "notes": ["A carrier's mass is the harmonic mean over directions.", "The distance to the next band is the least at one k-point, among the states within 0.1 eV of the edge.", "The masses are averaged over magnetic domains.", "Spin–orbit coupling on its heavy atoms can change the masses markedly.", "The moments are held in their order, which a real crystal may have lost at 300 K. Another order, even of nearly the same energy, can halve or double a heavy mass.", "Values are capped at 50 mₑ. A heavier mass is only rough, and the interpolation's noise can make it far too light.", "These masses can depend strongly on the U, and with the same U two codes differed by a quarter in one of our tests. Real carriers in such a crystal may hop as small polarons, which are left out.", "The remaining notes are on the crystal's structure and ground state.", "The gap in r²SCAN+U may be too narrow, but a U on Mo or W can also open a gap in a crystal that is really a metal.", "The magnetic orders were compared without spin–orbit coupling, which is strong on W, and can change which is lowest.", "r²SCAN+U can choose the wrong magnetic order, or give one to a crystal that really has none.", "A U can give moments to a compound with one d electron that really has none, as it does the metal SrVO₃, and VO₂, whose ions really pair."], "caution": "Some of these results are doubtful; see the notes after them.", "values": {"electron_mass_mₑ": 2.8, "electron_masses_by_direction_mₑ": {"along b": 1.5, "along a": 2.5, "normal to the ab plane": "over 50"}, "electron_density_of_states_mass_mₑ": 6.1, "effective_density_of_conduction_states_at_300_K_per_cm3": 3.8e+20, "distance_to_the_next_conduction_band_of_its_spin_eV": 0.08, "hole_mass_mₑ": 21, "hole_masses_by_direction_mₑ": {"along a": 14, "along b": 15, "normal to the ab plane": "over 50"}, "hole_density_of_states_mass_mₑ": 16, "effective_density_of_valence_states_at_300_K_per_cm3": 1.7e+21, "distance_to_the_next_valence_band_of_its_spin_eV": 1.27}, "structure": {"cell": {"a": 8.438, "b": 5.277, "c": 8.765, "beta": 95.24}, "sites": [["Cs", "2a", 0, 0, 0], ["W", "2c", 0, 0, 0.5], ["P", "4i", 0.3666, 0, 0.6829], ["O", "4i", 0.2297, 0, 0.5512], ["O", "4i", 0.3173, 0, 0.8402], ["O", "8j", 0.0282, 0.2644, 0.3476]], "relaxed_in": "r²SCAN+U (U = 3 eV on W)", "starting_structure": "a calculated one, made by putting other elements into a structure from the Materials Project or the Crystallography Open Database and relaxing it with the learned potential PET-OMat"}, "ground_state": {"method": "r²SCAN+U", "program": "dft", "energy_above_hull_meV_per_atom": 0, "magnetic_order": "antiferromagnetic"}, "notes_on_the_results": {"notes": ["Electrons: 1.47 mₑ along b, 2.54 along a and 120 normal to the ab plane, with a harmonic mean of 2.78. Their density-of-states mass, with all bands and valleys, is 6.13 mₑ. At the edge's own wavevector, the next band of its spin lies 0.29 eV higher. Among the states within 0.1 eV of the edge, that vertical distance falls to about 0.08 eV.", "Holes: 14.2 mₑ along a, 15.1 along b and 190 normal to the ab plane, with a harmonic mean of 21.2. Their density-of-states mass, with all bands and valleys, is 16.5 mₑ. At the edge's own wavevector, the next band of its spin lies 1.48 eV lower. Among the states within 0.1 eV of the edge, that vertical distance falls to about 1.27 eV.", "The magnetic cell is twice as large as the crystal's primitive cell. That folds the bands, so the next band can be the same one, brought from another wavevector."], "on_the_method": {"known_error": "We have no test on magnets or on bands as narrow as its holes', whose masses depend strongly on the functional and the U, and whose real carriers often hop as small polarons."}}, "run_times": {"this_property": ["r²SCAN+U single point with band energies, 6 runs (24 atoms, 120 k-points, spin-polarised): from 28 s (bands at 1 k-point) to 2.3 min (bands at 320 k-points) on 16 vCPUs, summing to 7.8 min.", "BoltzTraP2, band interpolation and Boltzmann transport (24 atoms, 6 bands, 595 irreducible k-points): 6 s on 4 vCPUs (AMD EPYC).", "Together these used 2.1 vCPU-hours."]}}